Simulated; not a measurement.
{"formula": "PdBr2", "space_group": "C2/c", "property": "large polarons", "method": {"name": "r²SCAN+rVV10, by Fröhlich's model and Feynman's solution of it, from the band masses, the Born charges and the vibrations at Γ, with the response to a field in r²SCAN", "program": "dft", "known_error": "In our tests on six simple semiconductors and halides, the electrons' coupling lay within 20% of the value that follows from measurements in five (listed by Devreese, arXiv:cond-mat/0004497) and was half of it in CuCl (whose measured phonon we took from memory), and holes, edges of d or f bands and compounds of Pb, Bi or Po weren't tested."}, "notes": ["Spin–orbit coupling is left out. Where an edge is made of the levels of Br, other than s levels, it can change that carrier's mass severalfold, and the other values change with the mass.", "Masses are in electron masses, at the polar phonons' energy from each band edge, and α is the Fröhlich coupling. The model leaves out short-range forces, which can trap a carrier whatever its α.", "Here k is in the reciprocal vectors of the cell that is given.", "The remaining notes are on the crystal's structure and ground state.", "A real form can lie above another if it is made at high pressure or temperature. DFT can also misrank two forms, as r²SCAN puts rutile above anatase, and hcp Co above bcc."], "caution": "Some of these results are doubtful; see the notes after them.", "structure": {"cell": {"a": 12.845, "b": 3.918, "c": 6.519, "beta": 101.43}, "sites": [["Pd", "4a", 0, 0, 0], ["Br", "8f", 0.1327, 0.188, 0.3019]], "relaxed_in": "r²SCAN+rVV10", "starting_structure": "a measured one from the Crystallography Open Database"}, "values": {"electron_frohlich_coupling": 0.17, "electron_polaron_binding_meV": 4.1, "electron_polaron_mass_m_e": 0.63, "hole_frohlich_coupling": 0.269, "hole_polaron_binding_meV": 6.7, "hole_polaron_mass_m_e": 1.7, "mean_longitudinal_polar_phonon_meV": 25}, "ground_state": {"method": "r²SCAN+rVV10", "program": "dft", "energy_above_hull_meV_per_atom": 21, "magnetic_order": "none"}, "notes_on_the_results": {"notes": ["ε∞ is 5.94 and ε₀ is 6.28, and 1/ε∞ − 1/ε₀, as a mean over directions, is 0.00858. The longitudinal polar modes that screen most lie between 11 and 31 meV.", "Electrons, at a point near k = (0.85, 0.02, −0.53): the conductivity mass is 0.60, and α uses ⟨√m⟩² = 0.71. Summed over the polar modes, α is 0.17, and with a mean phonon of 24 meV the length √(ħ/2mω) is 14.9 Å. The polaron is bound by 4.1 meV, and its mass is 0.63. With the band's anisotropy, the coupling is taken to add to the polaron's mass as α = 0.21 would in a round band. By direction and band, the masses run from about 0.33 to 2.5 or more, so one mass stands for them only roughly.", "Holes, at Γ: the conductivity mass is 1.6, and α uses ⟨√m⟩² = 1.7. Summed over the polar modes, α is 0.27, and with a mean phonon of 25 meV the length √(ħ/2mω) is 9.5 Å. The polaron is bound by 6.7 meV, and its mass is 1.7.", "With so narrow a calculated gap, ε∞ and a light band's mass can be far off, and the polarons' values with them.", "The remaining notes are on the crystal's structure and ground state.", "The crystal lies 21 meV per atom above another structure of this formula, one built by analogy with a form of PdI₂, in space group P2_1/c.", "In our tests on compounds of Rh, Ir, Pd, Pt or Au with oxygen or a halogen, so narrow a gap in r²SCAN+rVV10 was typically 45 to 65% narrower than HSE06's, which may itself be too wide."]}, "run_times": {"this_property": ["r²SCAN+rVV10 finite-difference Γ-point phonons with their ground state (6 atoms, 128 k-points): 25 s on 16 vCPUs (AMD EPYC).", "r²SCAN DFPT permittivity and Born charges with their ground state (6 atoms, 128 k-points, further k-points of its own for the field's response): 16 s on 16 vCPUs (AMD EPYC).", "r²SCAN+rVV10 single point with band energies (6 atoms, 128 k-points, bands at 393 k-points): 8 s on 16 vCPUs (AMD EPYC).", "r²SCAN+rVV10 single point with band energies, 4 runs (6 atoms, 128 k-points): from 8 s (bands at 22 k-points) to 14 s (bands at 105 k-points) on 4 vCPUs (AMD EPYC), summing to 43 s.", "Together these used 16 vCPU-minutes."]}}